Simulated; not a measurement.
{"formula": "InAlTe3", "space_group": "Cc", "property": "point defect", "of": {"defect": "Al vacancy"}, "method": {"name": "HSE06 supercell at one k-point, with the atoms held where r²SCAN+rVV10 left them after a search in PBEsol, and corrected for its size", "program": "VASP 6.6.1, with our DFT code for the band gap and the permittivities, and pydefect 0.10.1 for the correction"}, "notes": ["Charges from +1 to −3 were calculated, in a supercell of 50 atoms whose images lie 11.8 Å apart. There, at one mean-value k-point, away from Γ, VASP relaxed 37 defect structures with PBEsol, and then, with r²SCAN+rVV10, the best at each charge that the defect held. A relaxation stops, often at its first step in the second functional, once it is predicted to gain under 4 meV more in the first or 8 meV in the second, and that gain is counted. One that runs out of steps may have up to 50 meV left. The size correction (after Kumagai and Oba) uses a static permittivity of 10.4 to 13.3 by axis.", "Only the nearest neighbours are listed, so longer bonds may be left out.", "The remaining notes are on the crystal's structure and ground state.", "The gap in r²SCAN+rVV10 is typically 20 to 30% too narrow, by our tests.", "With spin–orbit coupling a gap in r²SCAN+rVV10 is usually too narrow, so it needn't be nearer the real one than the gap without."], "caution": "Some of these results are doubtful; see the notes after them.", "structure": {"cell": {"a": 7.405, "b": 13.027, "c": 7.349, "beta": 106.73}, "sites": [["In", "4a", 0, 0.2481, 0], ["Al", "4a", 0.0296, 0.4167, 0.5079], ["Te", "4a", 0.3629, 0.0712, 0.6335], ["Te", "4a", 0.3873, 0.4259, 0.6466], ["Te", "4a", 0.4001, 0.2603, 0.0996]], "relaxed_in": "r²SCAN+rVV10", "starting_structure": "a calculated one, made by putting other elements into a structure from the Materials Project or the Crystallography Open Database and relaxing it with the learned potential PET-OMat"}, "values": {"host_band_gap_eV": 1.6, "stable_charges": [1, 0, -1, -2, -3], "transition_levels": [{"charges": "+1/0", "above_valence_band_eV": 0.26, "below_conduction_band_eV": 1.34}, {"charges": "0/-1", "above_valence_band_eV": 0.42, "below_conduction_band_eV": 1.19}, {"charges": "-1/-2", "above_valence_band_eV": 1.21, "below_conduction_band_eV": 0.39}, {"charges": "-2/-3", "above_valence_band_eV": 1.36, "below_conduction_band_eV": 0.25}]}, "ground_state": {"method": "r²SCAN+rVV10", "program": "our DFT code", "energy_above_hull_meV_per_atom": 0, "magnetic_order": "none"}, "notes_on_the_results": {"notes": ["VASP then ran HSE06 on five of the defect's structures and on the perfect cell, with the atoms held. Those are the states that were stable in r²SCAN or might become so, and the hybrid hasn't tested any other charge. The valence-band top is the perfect cell's highest level, moved by r²SCAN's step from its k-point to the true top, and the gap of 1.6 eV is HSE06's by our DFT code. These values leave out spin–orbit coupling, which narrows the ground state's gap by 0.14 eV.", "As the Fermi level rises through the gap, the defect's charge goes from +1 to 0, then −1, then −2, then −3. (+1/0) lies 0.26 eV above the valence-band top and 1.34 eV below the conduction-band bottom. (0/−1) lies 0.42 eV above the valence-band top and 1.19 eV below the conduction-band bottom. (−1/−2) lies 1.21 eV above the valence-band top and 0.39 eV below the conduction-band bottom. (−2/−3) lies 1.36 eV above the valence-band top and 0.25 eV below the conduction-band bottom.", "Counting from the valence-band top, the study from r²SCAN+rVV10's energies, in the same gap, has (+1/0) at 0.21 eV; (0/−1) at 0.48 eV; (−1/−2) at 1.05 eV; (−2/−3) at 1.31 eV.", "At a charge of −3, its 4 nearest Te (at first 2.55 to 2.68 Å away) move by up to 0.3 Å inwards. At a charge of −2, with one unpaired electron and 78% of the atoms' spin on two Te, its 4 nearest Te (at first 2.55 to 2.68 Å away) move by up to 0.1 Å outwards and 0.7 Å inwards. At a charge of −1, one Te atom nearby moves 1.5 Å towards the site, and then has 1 In at 2.82 Å and 1 Te at 2.83 Å. At a charge of 0, with one unpaired electron and 82% of the atoms' spin on two Te, one Te atom nearby moves 1.7 Å towards the site, and then has 1 In at 2.88 Å and 2 Te at 2.90 to 3.41 Å. At a charge of +1, one Te atom nearby moves 1.9 Å towards the site, and then has 2 Te at 2.84 to 3.15 Å and 1 In at 2.98 Å, and 4 atoms have between them formed 3 Te–Te bonds of 2.84 to 3.22 Å.", "At a charge of −1 or above, the vacancy's holes can bond the anions around it in many ways. So further starting structures brought those anions together, or moved one towards the empty site. The most promising new structures, if any, were also relaxed in r²SCAN+rVV10, and count where it finds them clearly lower. A still lower one isn't ruled out. That near the conduction-band bottom, and at so high a charge, (−2/−3) may not lie in the gap at all, given the error of the correction for the cell's size.", "The charges 0 and −2 are stable by 0.08 eV at most, which is within this method's error, so they may not all be stable."], "on_the_method": {"known_error": "This sort of defect wasn't checked systematically, but donors' levels deeper than 0.1 eV were 0.3 eV from measured ones on average, and anion vacancies' 0.5 eV."}}, "run_times": {"this_property": ["Our DFT code, r²SCAN single point, 2 runs (10 atoms): 8 s (3×3×3 k-mesh) and 29 s (5×5×5 k-mesh) on 4 vCPUs (Intel Xeon 6975P-C).", "Our DFT code, r²SCAN single point with band energies, 2 runs (10 atoms, 3×3×3 k-mesh): 10 s (bands at 26 k-points) and 93 s (bands at 79 k-points) on 4 vCPUs (AMD EPYC).", "Our DFT code, r²SCAN single point with band energies (10 atoms, 3×3×3 k-mesh, bands at 17 k-points): 6 s on 16 vCPUs (Intel Xeon).", "Our DFT code, HSE06 single point with band energies (10 atoms, 45 k-points, bands at 4 k-points): 2.6 min on 16 vCPUs (AMD EPYC).", "Our DFT code, r²SCAN single point with band energies (10 atoms, 4×4×4 k-mesh, bands at 4 k-points): 19 s on 4 vCPUs (AMD EPYC).", "Our DFT code, r²SCAN DFPT Γ-point phonons, permittivity and Born charges with their ground state (10 atoms, 45 k-points, 5×5×5 k-mesh for the density and further k-points of its own for the field's response): 2.6 min on 16 vCPUs (AMD EPYC).", "pydefect, finite-size charge corrections, 43 runs: 2 to 3 s each on 4 vCPUs, summing to 1.9 min.", "Its runs, timed or not, include those on the perfect crystal, and the semilocal search for the defect's structures."]}}